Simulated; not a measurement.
{"step": "Rh(acac)(cod)* → Rh(cyclo[CH2CH2CHCHCH2CHCHCH])(acac)* + H*", "covered_by": "B*, 37 in the cell, or 23.5 a nm²", "abbreviations": {"acac": "acetylacetonate, C5H7O2", "cod": "1,5-cyclooctadiene, C8H12"}, "face": "Rh(111)", "about": "Part of a network of reactions for the thermal atomic layer deposition of Rh on itself. The slab was cut from the crystal at rev-vdW-DF2's lattice (a = 3.811 Å), and is 6.6 Å thick, with its lowest 50% of atoms held. In rev-vdW-DF2's tests of this slab with Cl, CO and an adatom, a finer k-mesh than the energies' moved an energy of adsorption by up to 0.01 eV (0.6%), a wider cell (where the site was the same) by 0.04 eV (2.1%), and more held layers by 0.06 eV (3.0%), where the percentages are of those energies' mean size. The clean slab has no moment in rev-vdW-DF2, but r²SCAN+rVV10 has a magnetic state that is 3 meV an atom lower, which isn't used.", "method": "Plane-wave PAW DFT in our DFT code. rev-vdW-DF2 made the structures and vibrations, from starts that learned potentials proposed, and r²SCAN+rVV10, optB88-vdW and RPBE are single points on those structures. optB88-vdW is close kin to rev-vdW-DF2, so their agreement shows little. RPBE has no dispersion, so it binds large fragments too weakly, to the slab and to each other. A star marks what is adsorbed. Energies are electronic, with no zero-point energy unless they say so. PET-MAD ran with D3 dispersion. The slab is Rh100, with its lowest 50 atoms held, in a cell of 1.57 nm² by 27.5 Å, with a dipole correction. Its k-mesh is 2×2 shifted for structures and 3×3 for energies, which are extrapolated from a Gaussian smearing of 0.2 eV. Each energy had a search for lower electronic states. rev-vdW-DF2's also tested for a magnet, and the other methods have spin only where it found one. In a bond or a structure the slab's atoms are marked (s) and the layer's (l), and z is from the slab's highest atom under the layer alone. Atoms count as bonded within 1.22 times the sum of their covalent radii plus 0.1 Å, and hollows of different stacking aren't told apart. Wavenumbers are with the slab held still, so by the reduced mass the stretch of a bond to one of its atoms is too low, by up to about half where that atom is much the lighter. The layer is held still too, so the stretch of a heavy atom's bond to one of its light atoms can be several times too low. The layer serves as the surface. Its atoms stay near their places in the lowest arrangement found in which all touch the slab, and none of the slab's moves by over about 1.8 Å. Each energy is taken against that layer alone. Whatever the equation names is added to the whole layer. Whether such a layer would form, or last at a process's temperature, isn't tested here. Each reactant and product is at its lowest found, in a cell of its own with the whole layer.", "the_layer_alone_in_rev-vdW-DF2": {"copies_by_their_bonds": {"B to 3 Rh": 19, "B to 2 Rh": 11, "B to 1 Rh": 7}, "contacts_of_bonding_length_between_copies": {"B–B": 61}}, "search": "The learned potential PET-MAD began 18 scans and 40 guesses with the bonds half made, and refined the lowest. Another search began from a low pose of Rh(acac)(cod)* that DFT had relaxed, and DFT also tried pulling that apart. DFT tried only the lowest few paths, and a lower one may exist. Moves between sites are taken to be faster than the step.", "known_errors": ["Against 15 barriers of small molecules on Ru, Rh, Ir and NiAl, derived from measurements (three are those of functionals that match molecular beams, one of them RPBE), the mean absolute error was 0.41 eV (46% of the mean size) in rev-vdW-DF2, 0.50 (55%) in r²SCAN+rVV10, 0.35 (39%) in optB88-vdW and 0.16 (18%) in RPBE. On average rev-vdW-DF2 put the 7 from the gas 0.56 eV (77%) too low, the 5 splittings on the surface 0.29 eV (31%) too low and the 3 recombinations 0.28 eV (22%) too high. In rev-vdW-DF2, 29 differences between them of over 0.2 eV (0.87 on average) were 58% off, and 86% had the right sign. So rev-vdW-DF2 missed our pass mark (0.2 eV and 25%, with differences under 50% off and 85% right in sign). RPBE met it. Trends between faces are barely tested. No measured case had a halogen, a precursor or a large ligand, or was on Mo or a silicide.", "In all 26 whole reactions that were checked against tabulated enthalpies (of metal halides, carbonyls and RuO₄), all four methods put the way from the gaseous precursor to the film too far uphill, by a mean 1.6 to 1.9 eV a molecule (47% to 57% of the mean size). Their spread doesn't show this error, and how it's shared among the steps is unknown.", "That check is of clean faces. Among spectators only two values were checked, water's binding among O on Ru and CO's barrier to burning among O on Rh (with 0.44 of a layer, against the measured 0.5), and the mean absolute error was 0.18 eV (20% of the mean size) in rev-vdW-DF2, 0.33 (37%) in r²SCAN+rVV10, 0.18 (21%) in optB88-vdW and 0.27 (30%) in RPBE. These are too few for a pass.", "A lower arrangement may exist. A fragment that is no step's reactant has seldom had such a start.", "Of 161 random states and tops on covered faces, a search twice as long from another seed found one lower by over 0.1 eV for 29 (18%), by 1.12 eV at most, and only a higher one for 25. It found one for 1 of the 2 that had none.", "In 14 random cases with no spin in the narrower cells, VASP's r²SCAN+rVV10 gave the saddles' heights over their two ends within 0.008 eV of this program's on average (1.0% of their mean size), and 0.04 eV at worst."], "outcome": "The top is a saddle that was converged on DFT's forces, with a negative curvature along its mode. DFT relaxations from its two sides gave the structures before and after it. Those could stop at 0.05 eV/Å, so either may be a shelf and no true minimum.", "top_above_the_reactants_eV": {"covered": {"rev-vdW-DF2": 1.79, "r²SCAN+rVV10": 1.92, "optB88-vdW": 1.84, "RPBE": 2.01, "range": "0.22 eV, 12% of their mean size (0.13 eV without RPBE)"}, "clean": {"rev-vdW-DF2": 0.74, "r²SCAN+rVV10": 0.71, "optB88-vdW": 0.89, "RPBE": 1.06}}, "top_above_the_free_molecule_eV": {"covered": {"rev-vdW-DF2": -0.84, "r²SCAN+rVV10": -0.84, "optB88-vdW": -0.9, "RPBE": 1.81, "range": "2.71 eV, 247% of their mean size (0.06 eV without RPBE)", "signs": "differ, but only by RPBE's"}, "clean": {"rev-vdW-DF2": -1.95, "r²SCAN+rVV10": -2.67, "optB88-vdW": -1.85, "RPBE": 1.56}}, "rise_of_the_top_from_the_clean_face_eV": {"rev-vdW-DF2": 1.11, "r²SCAN+rVV10": 1.82, "optB88-vdW": 0.95, "RPBE": 0.25, "range": "1.57 eV, 152% of their mean size (0.87 eV without RPBE)", "signs": "agree"}, "rates": {"about": "By transition-state theory, at kT/h over the highest in free energy of the top and the two sides, with no tunnelling, diffusion or count of equivalent paths. Where two fragments meet, a constant is per site, and is to be multiplied by both coverages. The adsorbate's atoms vibrate harmonically on a rigid slab, with imaginary modes and those under 50 cm⁻¹ raised to that, which understates the entropy of what is loosely bound. They leave out the layer's own vibrations and the entropy of its arrangements. The products apart have no energy here, so no rise to them is counted.", "°C": [200, 300, 400], "forward": {"rev-vdW-DF2_zero_point_change_to_the_top_eV": -0.19, "rev-vdW-DF2_prefactor_over_the_top_at_300_°C_per_s": "5.7e+12", "log10_rate_constant_per_s": {"rev-vdW-DF2": [-4.4, -1.4, 0.8], "r²SCAN+rVV10": [-5.7, -2.5, -0.1], "optB88-vdW": [-4.9, -1.8, 0.4], "RPBE": [-6.8, -3.3, -0.9], "range": [2.4, 1.9, 1.7], "range_without_RPBE": [1.3, 1.1, 0.9]}}, "from_the_gas": {"about": "Of an ideal gas that is trapped at every collision, and then either leaves or takes this step, on 15 sites a nm².", "collisions_per_site_and_s_at_10_Pa": [4600.0, 4200.0, 3800.0], "log10_chance_per_collision": {"rev-vdW-DF2": [0.0, 0.0, -0.3], "r²SCAN+rVV10": [0.0, 0.0, -0.3], "optB88-vdW": [0.0, 0.0, -0.1], "RPBE": [-25.3, -22.1, -19.8], "range": [25.3, 22.1, 19.7], "range_without_RPBE": [0.0, 0.0, 0.2]}}}, "in_rev-vdW-DF2": {"apart": {"Rh(acac)(cod)*": "Rh to 2 B; C to 1 B (×2)", "H*": "H to 1 B"}, "along_the_path": {"before": {"eV_against_the_top_on_the_structures_mesh": -1.78, "parting_C23–H24_Å": 1.11, "bonded": "Rh to 2 B; C to 1 B (×2)"}, "top": {"eV_against_the_top_on_the_structures_mesh": 0.0, "parting_C23–H24_Å": 1.62, "bonded": "Rh to 2 B; C to 1 B (×2)"}, "after": {"eV_against_the_top_on_the_structures_mesh": -1.85, "parting_C23–H24_Å": 3.49, "bonded": "Rh to 2 B; C to 1 B (×2); H to 1 B"}}, "at_the_top": {"bonds_to_the_slab_Å": {"Rh1–B(l)": [2.09, 2.4], "C8–B(l)": [1.67], "C18–B(l)": [1.63]}, "own_bonds_Å": {"C2–C6": 1.5, "Rh1–O7": 2.3, "C6–O7": 1.24, "C6–C8": 1.51, "C8–C10": 1.49, "C10–C11": 1.5, "Rh1–O15": 2.24, "C10–O15": 1.24, "Rh1–C16": 2.06, "C16–C18": 1.53, "C18–C20": 1.56, "C20–C23": 1.5, "Rh1–C26": 2.19, "C23–C26": 1.46, "Rh1–C28": 2.17, "C26–C28": 1.43, "C28–C30": 1.52, "C16–C33": 1.53, "C30–C33": 1.54}, "bader_charge_e": -0.64, "bader_charges_e": {"Rh1": 0.54, "C2": -0.0, "C6": 0.92, "O7": -1.11, "C8": -0.46, "C10": 0.9, "C11": -0.0, "O15": -1.1, "C16": -0.07, "C18": -0.47, "C20": 0.04, "C23": -0.05, "C26": -0.08, "C28": -0.09, "C30": 0.06, "C33": 0.04}, "work_function_eV": {"the_layer_alone": 5.3, "with_it": 4.07}, "wavenumbers_cm-1": "1408i 44 68 74 81 109 114 123 129 144 152 162 177 183 189 194 226 239 262 277 327 341 363 371 383 395 463 471 520 551 558 565 642 655 680 684 698 770 803 833 834 843 862 880 882 934 938 954 956 970 979 983 1006 1008 1020 1031 1047 1055 1082 1139 1139 1151 1173 1186 1199 1212 1222 1239 1269 1287 1302 1318 1320 1332 1340 1347 1379 1398 1400 1415 1415 1417 1429 1430 1464 1576 1629 2818 2887 2914 2915 2924 2943 2959 2961 2963 2982 2992 2994 2995 3010 3018 3034 3056 3061", "structure_Å": "Rh1 0.00 0.00 3.67; C2 4.16 1.56 4.75; H3 4.65 0.59 4.62; H4 4.06 1.78 5.83; H5 4.78 2.36 4.31; C6 2.78 1.55 4.15; O7 2.24 0.48 3.87; C8 2.13 2.90 3.95; H9 2.74 3.68 4.42; C10 0.72 3.02 4.42; C11 0.22 4.40 4.71; H12 -0.79 4.37 5.13; H13 0.18 4.97 3.75; H14 0.91 4.95 5.37; O15 -0.06 2.06 4.54; C16 -1.96 -0.09 4.31; H17 -2.33 0.91 4.01; C18 -2.80 -1.17 3.65; H19 -3.81 -1.15 4.13; C20 -2.24 -2.60 3.93; H21 -2.88 -3.34 3.44; H22 -2.32 -2.79 5.01; C23 -0.82 -2.79 3.47; H24 -0.60 -4.38 3.18; H25 -0.72 -2.78 2.38; C26 0.27 -2.11 4.16; H27 1.27 -2.34 3.77; C28 0.27 -1.34 5.36; H29 1.27 -1.16 5.77; C30 -0.87 -1.18 6.35; H31 -0.45 -0.84 7.31; H32 -1.34 -2.16 6.56; C33 -1.89 -0.15 5.85; H34 -1.59 0.84 6.21; H35 -2.90 -0.34 6.26; B(l) -0.03 1.18 1.57; B(l) 0.14 -0.53 1.65; B(l) 2.22 3.21 2.31; B(l) -3.04 -0.69 2.11"}}, "notes": ["Rh(acac)(cod)* is bound differently on the clean face (Rh to 2 Rh; C to 1 Rh (×3); O to 1 Rh (×2)), so the two faces' values are of unlike states."], "doubts": ["Some of these results are doubtful; see the notes after them."], "notes_on_the_results": {"doubts": ["Rh(acac)(cod)* moves an atom of the slab or the layer by 0.94 Å, so it doesn't simply lie on the face as that was cut.", "In rev-vdW-DF2 1 of 5 starts of Rh(acac)(cod)* didn't stay as they were. The lowest of those left the surface or changed its bonds, 0.33 eV above the given state.", "The top moves an atom of the slab or the layer by 0.95 Å, so it doesn't simply lie on the face as that was cut."]}, "run_times": ["a search for a fragment's layers with the learned potential PET-MAD (137 atoms): 9,647 s on 16 vCPUs (Intel Xeon).", "anneals by molecular dynamics, and relaxations with a learned potential, and not DFT (137 atoms): 132 s on one shared H100.", "relaxations with a learned potential, and not DFT (137 atoms): 2 s on one shared H100.", "rev-vdW-DF2 relaxation of a slab in our DFT code, 5 runs (137 atoms): 223 to 568 s each on 16 vCPUs (AMD EPYC, Intel Xeon).", "rev-vdW-DF2 single point on a slab in our DFT code, with a search for lower electronic states, 2 runs (137 atoms): 65 to 3,332 s each on 16 vCPUs (AMD EPYC, Intel Xeon).", "a search for a fragment's poses with the learned potential PET-MAD (172 atoms): 5,333 s on 16 vCPUs (Intel Xeon).", "a search for a step's saddles with the learned potential PET-MAD, 2 runs (172 atoms): 2,575 to 2,646 s each on 16 vCPUs (AMD EPYC).", "rev-vdW-DF2 search for a saddle and its ends in our DFT code, with the learned potential PET-MAD choosing the steps, 3 runs (172 atoms): 2,605 to 26,936 s each on 16 vCPUs (AMD EPYC, Intel Xeon).", "a run of our DFT code that needed more memory, 2 runs (137 to 172 atoms): 518 to 1,018 s each on 16 vCPUs (AMD EPYC, Intel Xeon).", "rev-vdW-DF2 single point on a slab in our DFT code, with a search for lower electronic states, 2 runs (137 to 172 atoms): 461 to 1,049 s each on 32 vCPUs (AMD EPYC, Intel Xeon).", "r²SCAN+rVV10 single point on a slab in our DFT code, with a search for lower electronic states, 2 runs (137 to 172 atoms): 564 to 877 s each on 16 vCPUs (AMD EPYC, Intel Xeon).", "optB88-vdW single point on a slab in our DFT code, with a search for lower electronic states, 2 runs (137 to 172 atoms): 291 to 504 s each on 16 vCPUs (Intel Xeon).", "RPBE single point on a slab in our DFT code, with a search for lower electronic states, 2 runs (137 to 172 atoms): 116 to 270 s each on 16 vCPUs (AMD EPYC, Intel Xeon).", "rev-vdW-DF2 force constants of an adsorbate by finite differences in our DFT code, 6 runs (172 atoms): 1,555 to 6,769 s each on 16 vCPUs (AMD EPYC, Intel Xeon)."]}